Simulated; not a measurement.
{"formula": "HfZrGe4", "space_group": "Amm2", "property": "electric field gradients and quadrupole couplings", "method": {"name": "r²SCAN", "program": "dft", "known_error": "In our tests on 74 crystals, 83 quadrupole couplings of various elements lay typically 10% from the measured ones, and within 25% four times in five, though small ones can be far off."}, "notes": ["The gradients are for atoms at rest. Vzz is the tensor's principal value of largest size. A coupling is the size of eQVzz/h, for the isotope's tabulated quadrupole moment Q (Stone, IAEA, INDC(NDS)-0833, 2021). A site's number counts its element's sites in the structure's order.", "Spin–orbit coupling is left out, which can move the gradients at and beside Hf. In our tests it moved some heavy elements' by next to nothing, and Bi's in Bi₂Se₃ by over half."], "caution": "Some of these results are doubtful; see the notes after them.", "structure": {"cell": {"a": 3.758, "b": 3.8, "c": 15.142}, "sites": [["Hf", "2a", 0, 0, 0], ["Zr", "2b", 0.5, 0, 0.2127], ["Ge", "2a", 0, 0, 0.3573], ["Ge", "2a", 0, 0, 0.6629], ["Ge", "2b", 0.5, 0, 0.5465], ["Ge", "2b", 0.5, 0, 0.8569]], "relaxed_in": "r²SCAN", "starting_structure": "a calculated one, made by putting other elements into a structure from the Materials Project or the Crystallography Open Database and relaxing it with the learned potential PET-OMat"}, "values": {"sites": {"Hf": {"Vzz_1e21_V_per_m2": -2.97, "asymmetry": 0.04, "isotope": "177Hf", "quadrupole_coupling_size_MHz": 242, "highest_NQR_line_MHz": 51.9}, "Zr": {"Vzz_1e21_V_per_m2": -1.78, "asymmetry": 0.65, "isotope": "91Zr", "quadrupole_coupling_size_MHz": 7.56, "highest_NQR_line_MHz": 2.12}, "Ge1": {"Vzz_1e21_V_per_m2": -12.6, "asymmetry": 0.01, "Vzz_axis": "along c", "isotope": "73Ge", "quadrupole_coupling_size_MHz": 59.8, "highest_NQR_line_MHz": 9.96}, "Ge2": {"Vzz_1e21_V_per_m2": 13.1, "asymmetry": 0.49, "Vzz_axis": "along c", "isotope": "73Ge", "quadrupole_coupling_size_MHz": 62.3, "highest_NQR_line_MHz": 10.2}, "Ge3": {"Vzz_1e21_V_per_m2": 14.2, "asymmetry": 0.5, "Vzz_axis": "along c", "isotope": "73Ge", "quadrupole_coupling_size_MHz": 67.5, "highest_NQR_line_MHz": 11.0}, "Ge4": {"Vzz_1e21_V_per_m2": -12.8, "asymmetry": 0.07, "Vzz_axis": "along c", "isotope": "73Ge", "quadrupole_coupling_size_MHz": 60.7, "highest_NQR_line_MHz": 10.1}}}, "ground_state": {"method": "r²SCAN", "program": "dft", "energy_above_hull_meV_per_atom": 0, "magnetic_order": "none"}, "notes_on_the_results": {"notes": ["By Löwdin's projections, Ge2's p orbital along the axis of Vzz holds 0.82 electrons, and the two across it 1.02 each on average; Ge3's p orbital along the axis of Vzz holds 0.80 electrons, and the two across it 1.03 each on average; Ge4's p orbital along the axis of Vzz holds 1.10 electrons, and the two across it 0.83 each on average. These counts move charge from anions to cations, so they compare only between sites with like neighbours, and to about 0.03 electron. In our tests such counts followed large changes of a gradient, but not always those of about 10%.", "At Hf and Zr, a coarser mesh of k-points may change the gradient by up to a quarter, or by 0.04 × 10²¹ V/m² where it is small."]}, "run_times": {"this_property": ["r²SCAN single point with electric field gradients (6 atoms, 3,584 k-points): 40 s on 16 vCPUs (AMD EPYC).", "r²SCAN single point with electric field gradients (6 atoms, 1,728 k-points): 59 s on 4 vCPUs (AMD EPYC).", "r²SCAN single point (6 atoms, 800 k-points): 43 s on 4 vCPUs (AMD EPYC).", "Together these used 17 vCPU-minutes."]}}